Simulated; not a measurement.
{"formula": "Ca2CoPt4Ge3", "space_group": "P-4m2", "property": "Bader charges", "method": {"name": "r²SCAN, with Bader's analysis of the density", "program": "our DFT code", "known_error": "In our tests on over 100 crystals, our DFT code's and VASP's mean charges of an element differed by 0.01 e in the median, and by about 0.3 e at most, in perchlorates, where our DFT code's match a calculation with all the electrons."}, "notes": ["Sites are numbered by element in the order of the structure's list, and are given only where an element's atoms differ by 0.05 e or more.", "A Bader charge is not an oxidation state: in a salt it's usually smaller, and in an alloy it also counts how the atoms share the space.", "Our own script averages the atoms' charges, and gives any maximum of the density on a bond between two like atoms of a non-metal or metalloid to those atoms.", "Electrons between the atoms, as in an electride, count as an atom's unless the density has a maximum there.", "The values leave out spin–orbit coupling.", "The remaining notes are on the crystal's structure and ground state.", "r²SCAN puts the magnetic metals Cr, Fe and Co too low in energy beside many of their compounds, so one that has been made can seem unstable, most of all where that element is among its competing phases.", "r²SCAN can give a metal moments that are too large, or that the real one lacks, and can choose the wrong order."], "caution": "The crystal's structure or ground state is in some doubt; see the notes after the results.", "values": {"mean_charges_e": {"Ca": 1.45, "Co": 0.41, "Pt": -1.06, "Ge": 0.31}, "charges_of_unlike_sites_e": {"Pt1": -0.78, "Pt2": -0.78, "Pt3": -1.34, "Ge1": 0.27, "Ge2": 0.33}, "mean_basin_volumes_Å3": {"Ca": 13.2, "Co": 13.0, "Pt": 23.7, "Ge": 16.0}}, "structure": {"cell": {"a": 4.157, "c": 10.542}, "sites": [["Ca", "2g", 0, 0.5, 0.2444], ["Co", "1a", 0, 0, 0], ["Pt", "1c", 0.5, 0.5, 0.5], ["Pt", "1d", 0, 0, 0.5], ["Pt", "2g", 0, 0.5, 0.8669], ["Ge", "1b", 0.5, 0.5, 0], ["Ge", "2g", 0, 0.5, 0.6379]], "relaxed_in": "r²SCAN", "starting_structure": "a calculated one from the Alexandria database"}, "ground_state": {"method": "r²SCAN", "program": "our DFT code", "energy_above_hull_meV_per_atom": 44, "magnetic_order": "antiferromagnetic", "kind_of_order_is_decided_in_this_method": false}, "notes_on_the_results": {"notes": ["The remaining notes are on the crystal's structure and ground state.", "The magnetic order is undecided, since the lowest states are too close to rank with confidence."]}, "run_times": {"this_property": ["Our DFT code, r²SCAN single point with Bader charges (20 atoms, 288 k-points, spin-polarised): 50 s on 16 vCPUs (AMD EPYC)."]}}